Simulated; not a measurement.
{"formula": "InSbSe", "space_group": "Cm", "property": "one free layer's structure and bands, and the energy to peel it off the crystal", "method": {"name": "r²SCAN+rVV10", "program": "dft", "known_error": "In our tests its exfoliation energies lay within the wide scatter of measurements for three crystals and 35% under the one measurement for a fourth, the gaps of 11 monolayers were on average a fifth narrower than tunnelling spectra give on a substrate (which itself narrows them), and the ionisation energies of three dichalcogenides were within 0.15 eV of the usual values on a substrate, so that with the narrow gaps their affinities came out 0.4 to 0.6 eV too large, while wide-gap BN's ionisation energy was 1.5 eV too small."}, "notes": ["A layer's two faces differ, and the crystal's layers all point one way, so the free layer's energy includes that of the field across it, which the crystal lacks.", "X lies along the layer's a, and Y along its b.", "The layer is polar, so its ionisation energies and affinities are for its lower face and then its upper one, by the heights in its structure.", "The layer's values leave out spin–orbit coupling, which can narrow a gap by several tenths of an eV, and move its edges, where they have Sb states.", "The layer was relaxed with about 14 Å of vacuum between its images, keeping its symmetry, and wasn't tested for distortions or unstable vibrations. Its cell is converged to about 0.3% by its stress, with any steps made between relaxations in fixed cells.", "The space group and the ground state are the bulk crystal's, as are the sizes of the errors in the later notes, though their warnings about the method hold for the layer too.", "The remaining notes are on the crystal's structure and ground state.", "The gap in r²SCAN+rVV10 is typically 20 to 30% too narrow, by our tests."], "caution": "Some of these results are doubtful; see the notes after them.", "values": {"exfoliation_energy_meV_per_Å2": 15.7, "exfoliation_energy_meV_per_atom": 72, "layer_band_gap_eV": 1.76, "layer_gap_is_direct": false, "layer_least_direct_gap_eV": 1.98, "layer_valence_top_at": "Y", "layer_conduction_bottom_at": "Γ", "layer_ionisation_energy_eV": [5.96, 5.45], "layer_electron_affinity_eV": [4.2, 3.69], "layer_step_in_vacuum_level_eV": 0.51, "layer_magnetic_order": "none", "layer_thickness_between_outermost_nuclei_Å": 4.23, "layer_strain_when_freed_percent": {"least": -0.1, "greatest": 0.2}, "layer_spacing_in_the_crystal_Å": 7.28, "shortest_contact_between_layers_Å": 3.78}, "structure": {"free_layer": {"layer_group_in_its_standard_setting": "pm11", "cell": {"a": 4.058, "b": 6.817, "gamma": 90.0}, "columns": ["element", "x", "y", "height_Å"], "atoms": [["In", 0.5, 0.5548, -0.744], ["In", 0.0, 0.0899, -0.622], ["Sb", 0.5, 0.4727, 2.03], ["Sb", 0.0, 0.1804, 2.117], ["Se", 0.0, 0.4093, -2.117], ["Se", 0.5, 0.9097, -1.771]], "relaxed_in": "r²SCAN+rVV10"}, "bulk_crystal": {"cell": {"a": 15.952, "b": 4.063, "c": 6.801, "beta": 114.14}, "sites": [["In", "2a", 0, 0, 0], ["In", "2a", 0.4903, 0, 0.4518], ["Sb", "2a", 0.1882, 0, 0.2714], ["Sb", "2a", 0.6816, 0, 0.5589], ["Se", "2a", 0.4206, 0, 0.7426], ["Se", "2a", 0.8943, 0, 0.2162]], "relaxed_in": "r²SCAN+rVV10", "starting_structure": "a calculated one from the Alexandria database"}}, "ground_state": {"method": "r²SCAN+rVV10", "program": "dft", "energy_above_hull_meV_per_atom": 29, "magnetic_order": "none"}, "notes_on_the_results": {"notes": ["Where the edges lie is less sure than the gap, since other valleys may come close.", "The layer's gap in HSE06 isn't given, since that is set up only for a layer with a gap of its own whose two faces' vacuum levels differ by under 0.5 eV.", "In the DFT code's r²SCAN+rVV10, with no dipole correction, the layer's gap is 1.69 eV with spin–orbit coupling and 1.75 eV without. Without the dipole correction, the field of the layer's images can move both these results, so neither can be set against the 1.76 eV that it has with that correction.", "The gap with spin–orbit coupling isn't given as a value, since its run lacks a dipole correction.", "The shortest contact between the crystal's layers is Sb–Se, which may be partly a chemical bond, unlike those in the van der Waals crystals of our tests."]}, "run_times": {"this_property": ["r²SCAN+rVV10 single point, 8 runs (6 atoms): from 10 s (15 k-points, cell with vacuum) to 17 s (24 k-points, cell with vacuum) on 4 vCPUs (AMD EPYC), summing to 1.8 min.", "r²SCAN+rVV10 relaxation in a fixed cell, 4 runs (6 atoms, 24 k-points, cell with vacuum): from 16 s to 24 s (both of those: 5 steps) on 4 vCPUs (AMD EPYC), summing to 84 s.", "r²SCAN+rVV10 single point with band energies, 2 runs (6 atoms, bands at 53 k-points, cell with vacuum): 12 s (24 k-points) and 23 s (18 k-points) on 16 vCPUs.", "r²SCAN+rVV10 single point with band energies, 4 runs (6 atoms, cell with vacuum): from 15 s (18 k-points, bands at 17 k-points) to 34 s (24 k-points, bands at 33 k-points) on 4 vCPUs (AMD EPYC), summing to 89 s.", "r²SCAN+rVV10+SOC single point with band energies (6 atoms, 15 k-points, bands at 13 k-points, cell with vacuum): 16 s on 16 vCPUs (AMD EPYC).", "Together these used 32 vCPU-minutes."]}}